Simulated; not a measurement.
{"formula": "Mn2Co4GaSi", "space_group": "R-3m", "property": "surface energy and work function", "of": {"face": "(1 0 -1 1)", "termination": "half a plane of Ga, with Co at 0.43 Å beneath it as cut"}, "method": {"name": "r²SCAN on a slab", "program": "dft", "known_error": "In our r²SCAN tests on four faces of Fe and Ni, work functions were 0.25 to 1.0 eV too low, and Fe's mean surface energy matched measurement; other magnets' are untested."}, "notes": ["The slab was started in the crystal's magnetic order, and no other was tried at the face.", "The surface stress is rough: in our test on one face of a metal, it went from 0.8 to 1.9 N/m with the mesh and the thickness.", "The moments are sizes, for each element's outermost atoms, however deep those lie. Each is within a sphere whose radius is about 0.4 of its atom's shortest bond, so a change in that bond at the face changes the value by that alone.", "The cut leaves half of one plane on each side, and a face that ends in a whole plane can have very different values.", "The cut breaks 22.9 Mn–Co (2.41 to 2.46 Å), 15.2 Co–Co (2.76 to 2.81 Å), 15.2 Co–Ga (2.46 to 2.49 Å), 11.4 Mn–Ga (2.81 Å), 7.6 Co–Si (2.42 Å) and 7.6 Mn–Si (2.82 Å) bonds per nm², for the two new faces together.", "The slab is bare and stoichiometric. A learned potential (PET-OMat) chose its cut and starting positions, from which r²SCAN relaxed it. A reconstruction may have been missed, and no other thickness was tried.", "The remaining notes are on the crystal's structure and ground state.", "r²SCAN can give a metal moments that are too large, or that the real one lacks, and can choose the wrong order."], "values": {"surface_energy_J_per_m2": 2.49, "work_function_eV": 4.37, "tensile_surface_stress_averaged_over_directions_N_per_m": 1.9, "outer_atoms_move_out_from_slab_middle_A": {"Ga": -0.07}, "moment_within_spheres_of_topmost_atoms_μB": {"Co": 1.57, "Mn": 3.68}, "their_moment_within_spheres_in_the_crystal_μB": {"Co": 0.91, "Mn": 2.97}}, "structure": {"cell": {"a": 3.977, "c": 19.493}, "sites": [["Mn", "6c", 0, 0, 0.2506], ["Co", "6c", 0, 0, 0.1276], ["Co", "6c", 0, 0, 0.3781], ["Ga", "3a", 0, 0, 0], ["Si", "3b", 0, 0, 0.5]], "relaxed_in": "r²SCAN", "starting_structure": "a guess, made by putting other elements into another crystal's structure, and relaxing or resizing it with learned potentials", "slab": {"atoms": 64, "thickness_A": 13.6, "surface_cell": {"a": 6.89, "b": 7.95, "gamma": 73.2}}}, "ground_state": {"method": "r²SCAN", "program": "dft", "energy_above_hull_meV_per_atom": 0, "magnetic_order": "ferromagnetic"}, "notes_on_the_results": {"notes": ["Another cut of this face gives 2.44 J/m², as the mean of its two sides."]}, "run_times": {"this_property": ["The learned potential PET-OMat, first guess at the structure, which DFT may not use (8 atoms): 10 s on 4 vCPUs (AMD EPYC).", "The learned potential PET-OMat, screening and relaxations of candidate slabs, 3 runs (at most 96 atoms): from 29 s (1 face) to 3.2 min (15 faces) on 16 vCPUs, summing to 4.8 min.", "r²SCAN relaxation in a fixed cell, 5 runs (spin-polarised, cell with vacuum): from 17 s (16 atoms, 100 k-points, 5 steps) to 7.0 min (64 atoms, 30 k-points, 8 steps) on 16 vCPUs, summing to 18 min.", "r²SCAN single point, 10 runs (spin-polarised): from 16 s (16 atoms, 196 k-points, cell with vacuum) to 7.2 min (32 atoms, 112 k-points, cell with vacuum) on 16 vCPUs, summing to 21 min.", "Together these used 12 vCPU-hours.", "These runs were for 5 cuts of its faces together."]}}